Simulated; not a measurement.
{"formula": "In4Se3", "space_group": "Pnnm", "property": "point defect", "of": {"defect": "Br on Se's site", "site": ["Se", "4g", 0.3432, 0.4241, 0]}, "method": {"name": "r²SCAN+rVV10 supercell at one k-point, searched from several starting structures in PBEsol, corrected for its size, and set against HSE06's band edges", "program": "VASP 6.6.1, with our DFT code for the band edges and the permittivity, and pydefect 0.10.1 for the correction", "known_error": "Twenty donors' levels were 0.15 eV from measured ones on average, but the seven deeper than 0.1 eV were 0.4 off and the worst 1.4; formation energies were 0.5 eV off for Schottky and Frenkel pairs, nearly all in halides, and a like calculation of neutral oxygen vacancies was 0.8 eV off."}, "notes": ["Only the nearest neighbours are listed, so longer bonds may be left out."], "caution": "Some of these results are doubtful; see the notes after them.", "structure": {"cell": {"a": 12.369, "b": 15.302, "c": 4.099}, "sites": [["In", "4g", 0.0251, 0.1865, 0], ["In", "4g", 0.1048, 0.4253, 0], ["In", "4g", 0.1434, 0.0327, 0], ["In", "4g", 0.1607, 0.7099, 0], ["Se", "4g", 0.3432, 0.4241, 0], ["Se", "4g", 0.3484, 0.0957, 0], ["Se", "4g", 0.3609, 0.7704, 0]], "relaxed_in": "r²SCAN+rVV10", "starting_structure": "a calculated one from the Materials Project"}, "values": {"host_band_gap_eV": 0.6, "stable_charges": [1, 0], "transition_levels": [{"charges": "+1/0", "above_valence_band_eV": 0.59, "below_conduction_band_eV": 0.0, "kind": "shallow donor"}], "formation_energy_with_fermi_level_at_valence_band_top_eV": {"+1": -0.21, "0": 0.38}, "formation_energy_with_fermi_level_in_mid_gap_eV": 0.09, "growth_for_these_energies": {"favours_the_defect": "most", "chemical_potentials_from_elements_at_0_K_eV": {"Br": -1.48, "Se": -1.31}, "in_equilibrium_with": ["the phases into which the crystal would decompose, in its place", "solid InSe from the Materials Project", "solid InBr from the Materials Project"]}}, "ground_state": {"method": "r²SCAN+rVV10", "program": "our DFT code", "energy_above_hull_meV_per_atom": 9, "magnetic_order": "none"}, "notes_on_the_results": {"notes": ["Charges from +1 to −1 were calculated, in a supercell of 84 atoms whose images lie 12.3 Å apart. There, at one mean-value k-point, away from Γ, VASP relaxed 13 defect structures with PBEsol, and then, with r²SCAN+rVV10, the best at each charge that the defect held. A relaxation stops, often at its first step in the second functional, once it is predicted to gain under 4 meV more in the first or 8 meV in the second, and that gain is counted. One that runs out of steps may have up to 50 meV left. The size correction (after Kumagai and Oba) uses a static permittivity of 22 to 31 by axis, from our DFT code's perturbation theory with r²SCAN. That functional gives this crystal a direct gap of only 0.44 eV, so the permittivity is a rough one, from a coarse k-mesh that avoids the points of high symmetry. Of three sites it is on the one that is lowest at a charge of +1, by 0.02 and 0.19 eV in PBEsol. Its other charges were started only there, and on another site its levels may differ.", "Aligned by the mean electrostatic potential, HSE06's valence-band top lies 0.11 eV below r²SCAN+rVV10's, and its conduction-band bottom 0.08 eV above r²SCAN+rVV10's, whose gap is 0.40 eV with the supercell's settings. Unless it is said below, a deep level stays put while those edges move, so its depth changes by that edge's shift.", "The level (+1/0) is shallow: no deeper state of its electron was found by a search that began in PBEsol, and a hydrogen-like model with a calculated band mass of 0.18 free-electron masses binds it by under 0.01 eV.", "At a charge of +1, it has 3 In at 2.79 to 3.32 Å, where Se had 3 In at 2.64 to 2.95 Å.", "These energies put the crystal 9 meV per atom above its competing phases of other formulas, which is within the functional's error, so it is taken as level with them, which narrows the chemical potentials' range or fixes them.", "At a charge of −1 the extra electrons spread widely from each of the search's usual starting structures that settled in PBEsol, whose conduction band lies too low. So four distorted starting structures were relaxed again at a k-point where that band lies 0.48 eV higher. The lowest structure that kept those electrons localised was relaxed in r²SCAN+rVV10 at the usual k-point, and kept them there too.", "With the Fermi level at the valence-band top, the formation energy is 1.87 eV at a charge of −1. By these runs that charge is never stable, and in a larger cell the defect may not keep it.", "Br₂ is taken as no richer than at 1000 K and 1 bar, and all else is at 0 K. With the Fermi level less than 0.21 eV above the valence-band top its energy is below zero, so it would form until it had pushed the Fermi level back.", "The remaining notes are on the crystal's structure and ground state.", "In r²SCAN+rVV10, a gap as narrow as this crystal's is often half the real one, or less."]}, "run_times": {"this_property": ["Our DFT code, r²SCAN single point (28 atoms, 12 k-points): 23 s on 4 vCPUs (AMD EPYC).", "Our DFT code, r²SCAN single point (28 atoms, 60 k-points): 19 s on 16 vCPUs (AMD EPYC).", "Our DFT code, r²SCAN single point with band energies, 4 runs (28 atoms, 32 k-points): from 16 s (bands at 7 k-points) to 42 s (bands at 70 k-points) on 16 vCPUs (AMD EPYC), summing to 95 s.", "Our DFT code, r²SCAN single point with band energies (28 atoms, 24 k-points, bands at 4 k-points): 49 s on 4 vCPUs (Intel Xeon Platinum 8488C).", "Our DFT code, HSE06 single point with band energies (28 atoms, 12 k-points, bands at 3 k-points): 3.5 min on 32 vCPUs (Intel Xeon).", "Our DFT code, r²SCAN DFPT permittivity and Born charges with their ground state (28 atoms, 12 k-points): 12 min on 16 vCPUs (AMD EPYC).", "Our DFT code, r²SCAN DFPT Γ-point phonons with their ground state (28 atoms, 12 k-points): 4.1 min on one H100 GPU.", "pydefect, finite-size charge corrections, 13 runs: 2 to 3 s each on 4 vCPUs, summing to 29 s.", "Its runs, timed or not, include those on the perfect crystal, and any on an element, but not those behind its hull of competing phases."]}}